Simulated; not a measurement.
{"material": "amorphous Zn₄₆In₃₅Ga₁₉ oxide", "nominal_atomic_percent": {"Ga": 8.37, "In": 15.42, "O": 55.95, "Zn": 20.26}, "how_its_cells_were_made": "The learned potential PET-MAD-S 1.6 cooled 6 melts of about 101 atoms (starting temperature 3000 to 3800 K) at 66 to 250 K/ps, with its pressure corrected to DFT's, to 45% of their starting temperature, and then to 300 K in a few ps. VASP, in r²SCAN+rVV10 without spin, then relaxed each glass's atoms and volume at 0 K. Springs kept the hot anions from pairing. So fast a quench leaves more disorder than a real glass has, and the composition may really crystallise or unmix.", "cell": "Number 3 of 6. One cell's values scatter about the glass's.", "atoms_in_the_cell": {"Ga": 8, "In": 16, "O": 56, "Zn": 20}, "structure": {"method": "A learned potential's quench, last relaxed in r²SCAN+rVV10 by our DFT code.", "cubic_cell_side_angstrom": 10.806, "positions_angstrom": {"Ga": [[1.6, 10.18, 6.54], [7.02, 1.46, 5.21], [9.73, 1.68, 7.37], [5.89, 2.86, 2.78], [4.4, 8.29, 1.38], [0.26, 8.74, 0.56], [4.77, 5.63, 8.48], [8.08, 4.38, 4.41]], "In": [[8.23, 6.39, 8.84], [4.5, 8.03, 5.89], [2.4, 8.6, 9.19], [1.87, 6.06, 1.29], [6.23, 10.18, 3.49], [0.45, 1.21, 4.28], [1.5, 0.82, 1.42], [9.47, 9.51, 3.69], [1.87, 2.86, 6.53], [1.79, 1.0, 9.21], [10.23, 7.57, 6.43], [2.03, 5.64, 4.91], [1.31, 5.73, 8.72], [1.75, 8.78, 3.72], [7.64, 8.51, 0.57], [4.74, 0.12, 10.79]], "O": [[6.15, 6.8, 8.54], [1.5, 10.01, 10.69], [1.43, 4.57, 10.44], [2.25, 1.04, 5.62], [2.98, 10.37, 8.05], [5.67, 9.22, 7.16], [10.65, 2.48, 5.85], [9.54, 9.43, 10.59], [4.24, 2.15, 2.79], [0.1, 8.49, 2.35], [1.15, 7.31, 10.5], [3.2, 6.68, 8.42], [8.73, 8.04, 5.06], [8.62, 8.33, 7.8], [5.81, 7.16, 1.07], [5.28, 4.22, 7.29], [7.88, 2.11, 6.68], [1.27, 4.87, 6.76], [6.53, 3.93, 1.42], [3.5, 4.72, 1.52], [8.54, 6.76, 0.06], [7.66, 4.39, 9.14], [0.23, 10.01, 5.08], [4.12, 8.87, 10.34], [1.12, 5.2, 3.0], [0.87, 7.28, 4.97], [7.89, 1.48, 0.34], [10.27, 3.17, 8.36], [2.92, 7.68, 2.23], [1.18, 2.48, 2.71], [6.34, 3.56, 4.51], [3.0, 3.72, 4.89], [3.15, 1.51, 0.1], [9.48, 3.96, 0.91], [8.92, 0.48, 8.6], [7.99, 5.76, 3.22], [5.25, 0.77, 5.39], [0.8, 8.69, 7.73], [4.92, 10.02, 1.86], [5.36, 1.11, 8.9], [4.64, 4.43, 9.89], [0.45, 0.49, 7.66], [9.11, 3.11, 3.58], [10.07, 0.48, 2.62], [8.4, 4.96, 6.12], [5.77, 8.34, 4.31], [10.17, 6.13, 8.03], [6.93, 1.37, 3.21], [0.34, 1.64, 10.66], [7.77, 9.02, 2.53], [2.74, 2.7, 8.39], [2.24, 10.73, 3.1], [4.02, 6.15, 5.41], [7.83, 10.56, 5.03], [2.91, 9.23, 5.48], [6.59, 9.84, 10.17]], "Zn": [[5.66, 8.56, 9.02], [10.09, 4.41, 6.86], [4.79, 4.38, 5.39], [7.27, 3.83, 7.35], [3.08, 3.51, 10.74], [10.58, 3.88, 2.57], [10.56, 3.49, 10.21], [7.54, 9.13, 6.35], [8.33, 5.44, 1.41], [2.83, 3.51, 2.92], [7.7, 3.34, 10.69], [9.95, 9.59, 8.55], [4.68, 2.86, 8.58], [9.53, 0.6, 10.59], [3.61, 0.92, 4.2], [7.19, 0.67, 9.22], [8.63, 1.75, 2.22], [5.27, 5.31, 0.84], [4.65, 0.13, 7.14], [7.31, 7.37, 3.8]]}}, "density": {"method": "The volume that VASP's r²SCAN+rVV10 gave after the learned potential's quench.", "known_error": "It was 4% from the measured density (root mean square) in 45 oxide glasses and dense films.", "g_per_cm3": 6.05}, "thermal_conductivity": {"method": "Calculated by the harmonic theory of Allen and Feldman, in r²SCAN+rVV10 without spin, by our plane-wave PAW DFT code. That relaxed the cell's atoms again at its volume, to 0.003 eV/Å, and found its force constants by perturbation theory, at 500 eV and Γ. They were interpolated to 4×4×4 wavevectors, with the long-ranged forces of the Born charges. A mode's diffusivity sums its couplings to the others by the heat flux, and we gave that sum's delta function a Gaussian's standard deviation of 0.96 meV, which is four spacings of the lower half of the modes. The modes have Bose–Einstein statistics, and the structure is frozen at every temperature. Anharmonicity, the long free paths of sound waves, any electrons' heat and a film's interfaces are left out.", "known_error": "It usually reads low, and it failed its check on films. For about 55 bulk oxide glasses at room temperature, it gave a median 0.8 of the measured value, and 0.65 to 1.1 for eight in ten. About a quarter of those were measured as diffusivities, which we multiplied by our own heat capacities. For 19 oxide and nitride films the median was 0.8 too, but that range was 0.5 to 1.6, and it predicted the changes between one laboratory's films no better than assuming none. In–Zn and In–Ga–Zn oxides read 0.45 to 0.75, and no oxide of Hf or Zr could be checked. Other temperatures are nearly unchecked, and the cold values can be much lower still, as Si₃N₄'s was at 100 K.", "at_300_k_w_per_m_k": 0.773, "along_x_y_and_z_at_300_k_w_per_m_k": [0.78, 0.785, 0.753], "by_temperature_w_per_m_k": {"100 K": 0.462, "150 K": 0.591, "200 K": 0.676, "250 K": 0.733, "300 K": 0.773, "400 K": 0.82, "500 K": 0.846, "600 K": 0.861}}, "dielectric_response": {"method": "Perturbation theory in r²SCAN+rVV10 by our DFT code, on a shifted 2×2×2 mesh, with the ions' part from the harmonic modes at Γ. One soft mode can dominate that part in a cell.", "known_error": "These weren't themselves checked against measurements. In 356 oxide cells both constants were a median 2% above those of a method in VASP, whose static constant erred by about 25% against measured oxides. That one was 1.6 to 1.8 times too high for five of nine films with much La or Zr, and only 0.4 to 0.6 of the four highest measured constants, those of Nb₂O₅, SrTa₂O₆, LaLuO₃ and a bismuth borate.", "electronic_dielectric_constant": 4.27, "static_dielectric_constant": 13.6, "mean_born_charges_e": {"Ga": 2.89, "In": 3.2, "O": -2.08, "Zn": 2.11}}, "notes_on_the_results": {"remarks": ["1 of the 6 melts showed Bragg peaks at first, and ended amorphous only when cooled again, faster."]}, "run_times": ["r²SCAN+rVV10 relaxation, perturbation theory with a field and Allen–Feldman sums in our DFT code (100 atoms): 597 s on 16 vCPUs (AMD EPYC)."]}